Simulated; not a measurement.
{"formula": "MoO3", "space_group": "R3c", "property": "Seebeck coefficient against doping and temperature", "of": {"carriers": "holes"}, "method": {"name": "Boltzmann equation at a constant relaxation time, on r²SCAN's bands with spin–orbit coupling", "program": "The DFT code and BoltzTraP2 26.3.1", "known_error": "In our only tests with gaps over 1 eV in r²SCAN, on three oxides and TiCoSb, whose gaps reach 2.2 eV, it fell short of all 14 measured coefficients, typically by a third."}, "notes": ["BoltzTraP2 interpolated the bands from 632 k-points that symmetry leaves distinct, and misses further points near the edges by about 1 meV.", "Each mass is that of one parabolic band with as many holes and the same conductivity or Seebeck coefficient.", "The values without an axis are for grains of all orientations side by side.", "While one sign of carrier conducts, the coefficient depends on how the relaxation time changes with energy, and not on its length. The second set of values has scattering in proportion to the density of states, which in doped crystals missed measurements by more, nearly always falling short, and sometimes had the wrong sign.", "Doping only moves the Fermi level in the static crystal's bands, which is crude at 10²¹ per cm³. Phonon drag and polarons are left out, and whether the crystal can be so doped or so heated isn't calculated.", "The remaining notes are on the crystal's structure and ground state.", "The gap in r²SCAN is typically 20 to 30% too narrow, by our tests."], "caution": "Some of these results are doubtful; see the notes after them.", "values": {"net_doping_per_cm3": [1e+18, 1e+19, 1e+20, 1e+21], "seebeck_coefficient_microvolt_per_K": {"300 K": [794, 596, 400, 212], "600 K": [865, 667, 468, 270], "900 K": [891, 692, 494, 294]}, "seebeck_coefficient_with_scattering_by_density_of_states_microvolt_per_K": {"300 K": [705, 508, 316, 170], "600 K": [838, 640, 443, 254], "900 K": [879, 680, 482, 286]}, "seebeck_coefficient_by_axis_microvolt_per_K": {"a": {"300 K": [796, 598, 401, 213], "600 K": [864, 666, 468, 270], "900 K": [890, 691, 493, 293]}, "c": {"300 K": [792, 593, 397, 210], "600 K": [866, 668, 469, 272], "900 K": [893, 695, 496, 297]}}, "conductivity_over_relaxation_time_1e18_per_ohm_m_s": {"300 K": [0.0089, 0.089, 0.89, 8.9], "600 K": [0.0091, 0.091, 0.91, 9.1], "900 K": [0.0089, 0.089, 0.89, 8.9]}, "conductivity_over_relaxation_time_by_axis_1e18_per_ohm_m_s": {"a": {"300 K": [0.0091, 0.091, 0.91, 9.1], "600 K": [0.0093, 0.093, 0.93, 9.4], "900 K": [0.0091, 0.091, 0.91, 9.1]}, "c": {"300 K": [0.0085, 0.085, 0.84, 8.4], "600 K": [0.0086, 0.086, 0.86, 8.6], "900 K": [0.0085, 0.085, 0.85, 8.5]}}, "fermi_level_below_the_valence_band_top_eV": {"300 K": [-0.16, -0.1, -0.04, 0.03], "600 K": [-0.38, -0.26, -0.14, -0.02], "900 K": [-0.62, -0.44, -0.26, -0.08]}, "conductivity_mass_in_electron_masses": {"300 K": [3.2, 3.2, 3.2, 3.2], "600 K": [3.1, 3.1, 3.1, 3.1], "900 K": [3.2, 3.2, 3.2, 3.2]}, "seebeck_mass_in_electron_masses": {"300 K": [10, 10, 10, 11], "600 K": [8.9, 8.9, 8.9, 8.6], "900 K": [7.2, 7.2, 7.2, 7.0]}, "highest_power_factor_over_relaxation_time_1e10_W_per_m_K2_s": {"300 K": 40, "600 K": 67, "900 K": 77}, "doping_at_that_power_factor_per_cm3": {"300 K": 1e+21, "600 K": 1e+21, "900 K": 1e+21}, "seebeck_coefficient_at_that_power_factor_microvolt_per_K": {"300 K": 212, "600 K": 270, "900 K": 294}, "gap_of_these_bands_eV": 2.68}, "structure": {"cell": {"a": 5.266, "c": 13.459}, "sites": [["Mo", "6a", 0, 0, 0], ["O", "18b", 0.0002, 0.4286, 0.2747]], "relaxed_in": "r²SCAN", "starting_structure": "a calculated one from the Alexandria database"}, "ground_state": {"method": "r²SCAN", "program": "dft", "energy_above_hull_meV_per_atom": 14, "magnetic_order": "none"}, "notes_on_the_results": {"notes": ["The bands have a gap of 2.68 eV, against a gap of 2.76 eV without spin–orbit coupling.", "Within 0.3 eV of their top, the valence bands have maxima at Γ (one valley, shared by 2 bands) and at Γ (one valley, 0.08 eV lower).", "The highest power factor is sought among the dopings of 10¹⁷ to 10²¹ per cm³ that give the coefficient the carriers' own sign, and leave the Fermi level within 0.5 eV of the gap. At 300, 600 and 900 K it is still rising at one of those limits.", "The remaining notes are on the crystal's structure and ground state.", "The crystal's relaxation began in space group Cc with 8 atoms in the primitive cell, and ended within 0.03 Å of the higher symmetry of space group R3c.", "The crystal lies 14 meV per atom above another structure of this formula, one from the Materials Project in space group P2_1/c."]}, "run_times": {"this_property": ["r²SCAN+SOC single point with band energies, 3 runs (8 atoms, 100 k-points): from 12 s (bands at 100 k-points) to 28 s (bands at 298 k-points) on 16 vCPUs (AMD EPYC), summing to 61 s.", "BoltzTraP2, band interpolation and Boltzmann transport (8 atoms, 20 bands, 632 irreducible k-points): 17 s on 4 vCPUs (Intel Xeon).", "BoltzTraP2, band interpolation and search for valleys (8 atoms, 20 bands, 632 irreducible k-points): 7 s on 4 vCPUs (Intel Xeon).", "Together these used 18 vCPU-minutes."]}}